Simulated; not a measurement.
{"formula": "CaBe2N2", "space_group": "I4/mcm", "property": "spin–orbit splittings at the band edges", "method": {"name": "r²SCAN with spin–orbit coupling", "program": "dft", "known_error": "In our tests on 11 semiconductors with no atom heavier than tellurium, r²SCAN's split-off energies were typically 5% under the measured ones (in Carrier and Wei, arXiv:cond-mat/0403409), while its gaps are usually too narrow, and its spin splittings have had only one test against measurement (Sakano et al., arXiv:1205.3005)."}, "notes": ["The bands, and so the gap, were made self-consistent with spin–orbit coupling, with no atom moved.", "The crystal has an inversion, which with time reversal keeps every level twofold, so no band's spins are split.", "Coordinates of k are in the reciprocal axes of the conventional cell.", "The remaining notes are on the crystal's structure and ground state.", "The gap in r²SCAN is typically 20 to 30% too narrow, by our tests."], "structure": {"cell": {"a": 5.534, "c": 6.843}, "sites": [["Ca", "4a", 0, 0, 0.25], ["Be", "8h", 0.1259, 0.6259, 0], ["N", "8h", 0.3305, 0.8305, 0]], "relaxed_in": "r²SCAN", "starting_structure": "a measured one from the Crystallography Open Database"}, "values": {"r²SCAN_gap_without_the_coupling_eV": 2.91, "r²SCAN_gap_with_the_coupling_eV": 2.91, "valence_top_at": "zone-boundary point k = (0, 0, 1)", "conduction_bottom_at": "near k = (0, 0, 0.56)", "valence_spin_splitting_meV": 0, "valence_spin_splitting_coefficient_α_eV_Å": 0, "conduction_spin_splitting_meV": 0, "conduction_spin_splitting_coefficient_α_eV_Å": 0}, "ground_state": {"method": "r²SCAN", "program": "dft", "energy_above_hull_meV_per_atom": 0, "magnetic_order": "none"}, "notes_on_the_results": {"notes": ["Without the coupling, neither edge is a threefold level that lies clear of the other bands, so no split-off energy is given."]}, "run_times": {"this_property": ["r²SCAN+SOC single point with band energies (10 atoms, 5×5×5 k-mesh, with a search for the band edges over many further k-points): 6 s on 16 vCPUs (AMD EPYC)."]}}